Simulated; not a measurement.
{"formula": "NaSmSe2", "space_group": "R-3m", "property": "Seebeck coefficient against doping and temperature", "of": {"carriers": "electrons"}, "method": {"name": "Boltzmann equation at a constant relaxation time, on r²SCAN's bands with spin–orbit coupling and without rVV10", "program": "VASP 6.6.1 and BoltzTraP2 26.3.1", "known_error": "In our only tests with gaps over 1 eV in r²SCAN, on three oxides and TiCoSb, whose gaps reach 2.2 eV, it fell short of all 14 measured coefficients, typically by a third."}, "notes": ["The bands are VASP's, with its own PAW files, since our DFT code can't give spin–orbit coupling with the PAW files that we made to hold 4f in the core. So their gap without the coupling can differ from the ground state's.", "BoltzTraP2 interpolated the bands from 283 k-points that symmetry leaves distinct, and misses further points near the edges by about 1 meV.", "Each mass is that of one parabolic band with as many electrons and the same conductivity or Seebeck coefficient.", "The values without an axis are for grains of all orientations side by side.", "While one sign of carrier conducts, the coefficient depends on how the relaxation time changes with energy, and not on its length. The second set of values has scattering in proportion to the density of states, which in doped crystals missed measurements by more, nearly always falling short, and sometimes had the wrong sign.", "The highest power factor is sought among the dopings of 10¹⁷ to 10²¹ per cm³ that give the coefficient the carriers' own sign, and leave the Fermi level within 0.5 eV of the gap.", "Doping only moves the Fermi level in the static crystal's bands, which is crude at 10²¹ per cm³. Phonon drag and polarons are left out, and whether the crystal can be so doped or so heated isn't calculated.", "The remaining notes are on the crystal's structure and ground state.", "Sm is calculated as trivalent, with its 4f electrons held in the core, so their moment and levels are left out. Its PAW file is pslibrary's, regenerated with an added f projector that was set by agreement with VASP.", "Sm's empty 4f level may really lie below the conduction band, and narrow the gap.", "The gap in r²SCAN+rVV10 is usually too narrow, unless a real 4f level lies inside it."], "caution": "Some of these results are doubtful; see the notes after them.", "values": {"net_doping_per_cm3": [1e+18, 1e+19, 1e+20, 1e+21], "seebeck_coefficient_microvolt_per_K": {"300 K": [-522, -326, -146, -40], "600 K": [-614, -416, -225, -78], "900 K": [-670, -472, -277, -112]}, "seebeck_coefficient_with_scattering_by_density_of_states_microvolt_per_K": {"300 K": [-470, -276, -106, -19], "600 K": [-562, -364, -176, -40], "900 K": [-613, -416, -223, -64]}, "seebeck_coefficient_by_axis_microvolt_per_K": {"a": {"300 K": [-523, -327, -147, -41], "600 K": [-616, -418, -227, -82], "900 K": [-674, -476, -281, -118]}, "c": {"300 K": [-520, -324, -143, -35], "600 K": [-608, -411, -219, -66], "900 K": [-658, -460, -265, -92]}}, "conductivity_over_relaxation_time_1e18_per_ohm_m_s": {"300 K": [0.057, 0.57, 5.6, 48], "600 K": [0.054, 0.54, 5.3, 47], "900 K": [0.051, 0.51, 5.1, 46]}, "conductivity_over_relaxation_time_by_axis_1e18_per_ohm_m_s": {"a": {"300 K": [0.063, 0.63, 6.2, 56], "600 K": [0.061, 0.61, 6.0, 55], "900 K": [0.058, 0.58, 5.8, 54]}, "c": {"300 K": [0.044, 0.44, 4.3, 34], "600 K": [0.041, 0.41, 4.0, 32], "900 K": [0.037, 0.37, 3.6, 30]}}, "undoped_seebeck_coefficient_microvolt_per_K": {"900 K": -488}, "undoped_seebeck_coefficient_with_scattering_by_density_of_states_microvolt_per_K": {"900 K": -608}, "undoped_seebeck_coefficient_by_axis_microvolt_per_K": {"a": {"900 K": -514}, "c": {"900 K": -413}}, "undoped_conductivity_over_relaxation_time_1e18_per_ohm_m_s": {"900 K": 4.5e-05}, "undoped_conductivity_over_relaxation_time_by_axis_1e18_per_ohm_m_s": {"a": {"900 K": 5e-05}, "c": {"900 K": 3.5e-05}}, "undoped_carriers_of_each_sign_per_cm3": {"900 K": 620000000000000.0}, "fermi_level_above_the_conduction_band_bottom_eV": {"300 K": [-0.09, -0.03, 0.05, 0.26], "600 K": [-0.24, -0.12, 0.01, 0.25], "900 K": [-0.41, -0.23, -0.04, 0.23]}, "conductivity_mass_in_electron_masses": {"300 K": [0.49, 0.49, 0.51, 0.58], "600 K": [0.52, 0.52, 0.53, 0.6], "900 K": [0.55, 0.55, 0.56, 0.62]}, "seebeck_mass_in_electron_masses": {"300 K": [1.2, 1.3, 1.3, 1.3], "600 K": [1.3, 1.3, 1.3, 1.4], "900 K": [1.3, 1.3, 1.3, 1.4]}, "highest_power_factor_over_relaxation_time_1e10_W_per_m_K2_s": {"300 K": 12, "600 K": 33, "900 K": 59}, "doping_at_that_power_factor_per_cm3": {"300 K": 1e+20, "600 K": 4e+20, "900 K": 7e+20}, "seebeck_coefficient_at_that_power_factor_microvolt_per_K": {"300 K": -133, "600 K": -134, "900 K": -135}, "gap_of_these_bands_eV": 1.97}, "structure": {"cell": {"a": 4.191, "c": 20.617}, "sites": [["Na", "3a", 0, 0, 0], ["Sm", "3b", 0, 0, 0.5], ["Se", "6c", 0, 0, 0.2458]], "relaxed_in": "r²SCAN+rVV10", "starting_structure": "a calculated one from the Materials Project"}, "ground_state": {"method": "r²SCAN+rVV10", "program": "our DFT code", "energy_above_hull_meV_per_atom": 0, "magnetic_order_without_4f_moments": "none"}, "notes_on_the_results": {"notes": ["The bands have a gap of 1.97 eV, against a gap of 2.13 eV without spin–orbit coupling. The 4f electrons of Sm are held in the core. That leaves out their moments, which would scatter the carriers, and their levels, which may lie in the gap and trap them.", "Within 0.3 eV of their bottom, the conduction bands have minima at the zone-boundary point k = (0, 0.5, 1) (3 valleys). Here k is in the reciprocal axes of the conventional cell. Valleys with a barrier of under 15 meV between them count as one.", "The undoped values hang on the gap, and the coefficient above all on the assumption that electrons and holes have the same relaxation time. At 900 K they hold only for a perfect crystal, since a real one's defects can outnumber so few carriers. At 900 K the coefficient can be tens of μV/K off, since the sums count no state over 18 kT from the Fermi level. At 300 and 600 K the gap is too wide for the sums to give them.", "The remaining notes are on the crystal's structure and ground state.", "An estimate puts this formula's other structure higher. It rests on a stored DFT result in VASP's r²SCAN+rVV10, shifted by a fit to the scale of our DFT code's r²SCAN+rVV10. Only the shift depends on a structure that a learned potential relaxed."]}, "run_times": {"this_property": ["VASP, r²SCAN single point, 2 runs (4 atoms): 23 s (49 k-points, light settings) and 53 s (196 k-points) on 4 vCPUs (Intel Xeon).", "VASP, r²SCAN single point with band energies (4 atoms, 108 k-points, bands at 78 k-points): 91 s on 4 vCPUs (AMD EPYC).", "VASP, r²SCAN+SOC single point with band energies, 3 runs (4 atoms, 108 k-points): from 4.6 min (bands at 151 k-points) to 4.9 min (bands at 124 k-points) on 16 vCPUs, summing to 14 min.", "BoltzTraP2, band interpolation and Boltzmann transport (4 atoms, 5 bands, 283 irreducible k-points): 5 s on 4 vCPUs (Intel Xeon).", "BoltzTraP2, band interpolation and search for valleys (4 atoms, 5 bands, 283 irreducible k-points): 3 s on 4 vCPUs (Intel Xeon).", "Together these used 4.0 vCPU-hours."]}}